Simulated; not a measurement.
{"formula": "Hg3MoTe2F6", "space_group": "C2/m", "property": "orbital make-up of the electronic states", "method": {"name": "r²SCAN+U+rVV10 (U = 2.7 eV on Mo), with Löwdin's projections of the states", "program": "our DFT code", "known_error": "In our tests on eleven compounds of Cr to Ni, VASP's U, which acts on other orbitals than our DFT code's, gave the d states 1 to 9 points more of the valence edge, in one made the lowest empty state another band's, and moved the d states' centre up by up to 0.4 eV and the anion's p down by up to 0.6 in the five where those were compared, while another choice of orbitals often changes a share by 10 to 60% of itself."}, "notes": ["Our DFT code projects the states on free atoms' orbitals, made orthogonal by Löwdin's method, and our own script averages over energy, so counts and shares are approximate.", "A shell's centre is the mean energy of the middle 80% of its filled states, over all its element's atoms, and its marks are the means around their 10% and 90% points. Its count includes its share of the bonds, so a formally empty shell has one too.", "What a shell has below the lowest energy that is counted, as in the 2s bands of N, O and F, is left out, so its count can be short.", "Energies are from the valence-band top, and states are counted down to −12 eV, or −17 for Hg 5d and Te 5s. A shell may have gaps between its marks, so its centre is a mean and needn't be a level. Weight in a distant band can pull a mark far out, and the centre too.", "The U lowers the filled states of the shell that it acts on and raises the empty ones, so these figures depend on its size.", "The shares of the highest filled and the lowest empty state are means over any states that are degenerate with them. Those within 0.3 eV can differ, since a flatter band nearby can outweigh that state.", "The rest of the states lies in shells that aren't named, such as most elements' outer s, or in no orbital, as between the atoms. Most metals' empty p shells aren't projected on, so their neighbours' counts and shares take in part of that weight.", "These states are calculated without spin–orbit coupling, which would split Hg 5d and Te 5p.", "The remaining notes are on the crystal's structure and ground state.", "r²SCAN+U+rVV10 can choose the wrong magnetic order, or give one to a crystal that really has none."], "caution": "The crystal's structure or ground state is in some doubt; see the notes after the results.", "values": {"filled_shells": {"Hg 5d": {"electrons_per_atom": 9.9, "centre_eV": -6.58, "lower_mark_eV": -7.3, "upper_mark_eV": -5.6}, "Mo 4d": {"electrons_per_atom": 3.4, "centre_eV": -3.83, "lower_mark_eV": -6.4, "upper_mark_eV": -0.2}, "Te 5s": {"electrons_per_atom": 1.9, "centre_eV": -11.35, "lower_mark_eV": -12.2, "upper_mark_eV": -6.1}, "Te 5p": {"electrons_per_atom": 4.4, "centre_eV": -2.59, "lower_mark_eV": -6.5, "upper_mark_eV": -1.4}, "F 2p": {"electrons_per_atom": 5.6, "centre_eV": -4.25, "lower_mark_eV": -6.0, "upper_mark_eV": -2.8}}, "shares_within_0.3_eV_of_the_valence_band_top_percent": {"Mo 4d": 57, "F 2p": 37, "Te 5p": 2, "the rest": 4}, "shares_within_0.3_eV_of_the_conduction_band_bottom_percent": {"Mo 4d": 59, "F 2p": 16, "Te 5p": 10, "Te 5s": 1, "Hg 5d": 1, "the rest": 13}, "shares_of_the_highest_filled_state_percent": {"Mo 4d": 52, "F 2p": 40, "Te 5p": 4, "Hg 5d": 1, "the rest": 3}, "shares_of_the_lowest_empty_state_percent": {"Mo 4d": 33, "Te 5p": 25, "F 2p": 7, "Te 5s": 2, "Hg 5d": 1, "the rest": 31}, "other_spins_edge_below_the_valence_band_top_eV": 1.22, "other_spins_edge_above_the_conduction_band_bottom_eV": 0.21, "top_and_bottom_have_opposite_spins": false}, "structure": {"cell": {"a": 13.592, "b": 7.293, "c": 4.9, "beta": 100.28}, "sites": [["Hg", "2a", 0, 0, 0], ["Hg", "4f", 0.25, 0.25, 0.5], ["Mo", "2d", 0, 0.5, 0.5], ["Te", "4i", 0.1989, 0, 0.1026], ["F", "4i", 0.3977, 0, 0.7311], ["F", "8j", 0.0739, 0.2961, 0.7133]], "relaxed_in": "r²SCAN+U+rVV10 (U = 2.7 eV on Mo)", "starting_structure": "a calculated one from the Alexandria database"}, "ground_state": {"method": "r²SCAN+U+rVV10", "program": "our DFT code", "energy_above_hull_meV_per_atom": 0, "magnetic_order": "ferromagnetic", "kind_of_order_is_decided_in_this_method": false}, "notes_on_the_results": {"notes": ["The remaining notes are on the crystal's structure and ground state.", "The magnetic order is undecided, since the lowest states are too close to rank with confidence.", "The gap depends on the order: in r²SCAN+U+rVV10 and on the same k-points, another state, with opposed spins and no net moment, has a gap that is 0.15 eV wider.", "The electrons with a U may settle in several states, and this is the lowest that a search found in this cell.", "The gap in r²SCAN+U+rVV10 may be too narrow, but a U on Mo or W can also open a gap in a crystal that is really a metal."]}, "run_times": {"this_property": ["Our DFT code, r²SCAN+U+rVV10 single point with density of states (12 atoms, 80 k-points, 972-point k-mesh for the density of states, spin-polarised): 46 s on 16 vCPUs (AMD EPYC)."]}}